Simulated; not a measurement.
{"series": "Responses to fields and strains: Hf0.5Zr0.5O2 with 2n Sc on cation sites and n anion vacancies, in a cell of 32 formula units, as a (001) film at -2% strain", "what_changes": "the number n", "about": "These values are gathered from the members' own records, and the series may have further members that aren't given here. A pair of members is compared in the methods that have both. The methods disagree on it if two put it in opposite orders, each by more than any stated margin, and it's otherwise too close to tell if one is within that margin. Signs are counted likewise. A percentage is null where the mean size is within the margin. Agreement between methods doesn't show that they're right.", "quantities": [{"quantity": "the polar phase's static permittivity normal to the film", "methods_and_checks": ["DFT, for one domain at 0 K, from structures that the learned potential PET-MAD proposed. Each functional has its own relaxations. Against measurements, the static permittivity of stress-free cells in r²SCAN+rVV10 had errors of −31 to +145% (8 values) in HfO2 and its alloys and −11 to +27% (6 values) in ZrO2 and its alloys."], "members": [{"member": "n = 0 (Hf16Zr16O64)", "r²SCAN+rVV10": 22.9, "r²SCAN": 23.4, "PBEsol": 23.7, "LDA": 22.4}, {"member": "n = 1 (Hf15Zr15Sc2O63)", "r²SCAN+rVV10": 23.8, "r²SCAN": 24.2, "PBEsol": 24.7, "LDA": 23.8}, {"member": "n = 2 (Hf14Zr14Sc4O62)", "note": "In every method the polar cell lies 25 to 36% of the way from the pure phase to the tetragonal phase, so its piezoelectric constants can be far from an undistorted one's.", "r²SCAN+rVV10": 37.7, "r²SCAN": 38.8, "PBEsol": 39.4, "LDA": 40.6}], "agreement": {"margin": 0.4, "all methods": {"on_each_member's_sign": {"agree": 3, "disagree": 0}, "on_each_pair's_order": {"agree": 3, "disagree": 0}}, "r²SCAN against r²SCAN+rVV10": {"on_each_member's_sign": {"agree": 3, "disagree": 0}, "on_each_pair's_order": {"agree": 3, "disagree": 0}, "mean_difference": 0.667, "mean_absolute_difference_as_percent_of_the_mean_size": 2.4, "mean_absolute_difference_in_changes_between_members_as_percent_of_their_mean_size": 4.7}, "PBEsol against r²SCAN+rVV10": {"on_each_member's_sign": {"agree": 3, "disagree": 0}, "on_each_pair's_order": {"agree": 3, "disagree": 0}, "mean_difference": 1.13, "mean_absolute_difference_as_percent_of_the_mean_size": 4.0, "mean_absolute_difference_in_changes_between_members_as_percent_of_their_mean_size": 6.1}, "LDA against r²SCAN+rVV10": {"on_each_member's_sign": {"agree": 3, "disagree": 0}, "on_each_pair's_order": {"agree": 3, "disagree": 0}, "mean_difference": 0.8, "mean_absolute_difference_as_percent_of_the_mean_size": 4.0, "mean_absolute_difference_in_changes_between_members_as_percent_of_their_mean_size": 23.0}}}, {"quantity": "the polar phase's e33, in C/m²", "methods_and_checks": ["DFT, for one domain at 0 K, from structures that the learned potential PET-MAD proposed. Each functional has its own relaxations. Signs are for an axis along the polarisation, as counted from the fluorite structure. This quantity wasn't checked against measurements in HfO2 or ZrO2."], "members": [{"member": "n = 0 (Hf16Zr16O64)", "r²SCAN+rVV10": -0.9, "r²SCAN": -0.71, "PBEsol": -0.82, "LDA": -1.05}, {"member": "n = 1 (Hf15Zr15Sc2O63)", "r²SCAN+rVV10": -0.7, "r²SCAN": -0.52, "PBEsol": -0.64}, {"member": "n = 2 (Hf14Zr14Sc4O62)", "note": "In every method the polar cell lies 25 to 36% of the way from the pure phase to the tetragonal phase, so its piezoelectric constants can be far from an undistorted one's.", "r²SCAN": 1.27, "PBEsol": 0.86, "LDA": 0.76}]}, {"quantity": "the polar phase's d33 with its plane clamped, in pm/V", "methods_and_checks": ["DFT, for one domain at 0 K, from structures that the learned potential PET-MAD proposed. Each functional has its own relaxations. Signs are for an axis along the polarisation, as counted from the fluorite structure. This quantity wasn't checked against measurements in HfO2 or ZrO2."], "members": [{"member": "n = 0 (Hf16Zr16O64)", "r²SCAN+rVV10": -2.13, "r²SCAN": -1.66, "PBEsol": -2.01, "LDA": -2.47}, {"member": "n = 1 (Hf15Zr15Sc2O63)", "r²SCAN+rVV10": -1.66, "r²SCAN": -1.22, "PBEsol": -1.58, "LDA": -1.99}, {"member": "n = 2 (Hf14Zr14Sc4O62)", "note": "In every method the polar cell lies 25 to 36% of the way from the pure phase to the tetragonal phase, so its piezoelectric constants can be far from an undistorted one's.", "r²SCAN": 2.93, "PBEsol": 2.3, "LDA": 1.74}]}, {"quantity": "the tetragonal phase's static permittivity normal to the film, with its fourfold axis along the film's normal", "methods_and_checks": ["DFT, for one domain at 0 K, from structures that the learned potential PET-MAD proposed. Each functional has its own relaxations. Against measurements, the static permittivity of stress-free cells in r²SCAN+rVV10 had errors of −31 to +145% (8 values) in HfO2 and its alloys and −11 to +27% (6 values) in ZrO2 and its alloys."], "members": [{"member": "n = 0 (Hf16Zr16O64)", "r²SCAN+rVV10": 17.3, "r²SCAN": 17.2, "PBEsol": 18.5, "LDA": 18.8}, {"member": "n = 2 (Hf14Zr14Sc4O62)", "note": "In r²SCAN the tetragonal cell has distorted with the cell's own period, and only 67% of the Hf and Zr that could have eight bonds keep them. That can halve its permittivity. The other methods are in a less distorted form.", "r²SCAN+rVV10": 19.7, "r²SCAN": 21.0, "PBEsol": 21.1, "LDA": 21.4}], "agreement": {"margin": 0.2, "all methods": {"on_each_member's_sign": {"agree": 2, "disagree": 0}, "on_each_pair's_order": {"agree": 1, "disagree": 0}}, "r²SCAN against r²SCAN+rVV10": {"on_each_member's_sign": {"agree": 2, "disagree": 0}, "on_each_pair's_order": {"agree": 1, "disagree": 0}, "mean_difference": 0.6, "mean_absolute_difference_as_percent_of_the_mean_size": 3.8, "mean_absolute_difference_in_changes_between_members_as_percent_of_their_mean_size": 58.3}, "PBEsol against r²SCAN+rVV10": {"on_each_member's_sign": {"agree": 2, "disagree": 0}, "on_each_pair's_order": {"agree": 1, "disagree": 0}, "mean_difference": 1.3, "mean_absolute_difference_as_percent_of_the_mean_size": 7.0, "mean_absolute_difference_in_changes_between_members_as_percent_of_their_mean_size": 8.3}, "LDA against r²SCAN+rVV10": {"on_each_member's_sign": {"agree": 2, "disagree": 0}, "on_each_pair's_order": {"agree": 1, "disagree": 0}, "mean_difference": 1.6, "mean_absolute_difference_as_percent_of_the_mean_size": 8.6, "mean_absolute_difference_in_changes_between_members_as_percent_of_their_mean_size": 8.3}}}, {"quantity": "the monoclinic phase's static permittivity normal to the film, with its long axis (when stress-free) along the film's normal and its twofold axis in the film's plane", "methods_and_checks": ["DFT, for one domain at 0 K, from structures that the learned potential PET-MAD proposed. Each functional has its own relaxations. Against measurements, the static permittivity of stress-free cells in r²SCAN+rVV10 had errors of −31 to +145% (8 values) in HfO2 and its alloys and −11 to +27% (6 values) in ZrO2 and its alloys."], "members": [{"member": "n = 0 (Hf16Zr16O64)", "r²SCAN+rVV10": 15.1, "r²SCAN": 15.4, "PBEsol": 15.6, "LDA": 14.9}, {"member": "n = 1 (Hf15Zr15Sc2O63)", "r²SCAN+rVV10": 15.2, "r²SCAN": 15.5, "PBEsol": 15.8, "LDA": 15.0}, {"member": "n = 2 (Hf14Zr14Sc4O62)", "r²SCAN+rVV10": 15.3, "r²SCAN": 15.6, "PBEsol": 15.9, "LDA": 15.1}], "agreement": {"margin": 0.2, "all methods": {"on_each_member's_sign": {"agree": 3, "disagree": 0}, "on_each_pair's_order": {"agree": 0, "disagree": 0, "too_close_to_tell": 3}}, "r²SCAN against r²SCAN+rVV10": {"on_each_member's_sign": {"agree": 3, "disagree": 0}, "on_each_pair's_order": {"agree": 0, "disagree": 0, "too_close_to_tell": 3}, "mean_difference": 0.3, "mean_absolute_difference_as_percent_of_the_mean_size": 2.0, "mean_absolute_difference_in_changes_between_members_as_percent_of_their_mean_size": null}, "PBEsol against r²SCAN+rVV10": {"on_each_member's_sign": {"agree": 3, "disagree": 0}, "on_each_pair's_order": {"agree": 0, "disagree": 0, "too_close_to_tell": 3}, "mean_difference": 0.567, "mean_absolute_difference_as_percent_of_the_mean_size": 3.7, "mean_absolute_difference_in_changes_between_members_as_percent_of_their_mean_size": null}, "LDA against r²SCAN+rVV10": {"on_each_member's_sign": {"agree": 3, "disagree": 0}, "on_each_pair's_order": {"agree": 0, "disagree": 0, "too_close_to_tell": 3}, "mean_difference": -0.2, "mean_absolute_difference_as_percent_of_the_mean_size": 1.3, "mean_absolute_difference_in_changes_between_members_as_percent_of_their_mean_size": null}}}]}